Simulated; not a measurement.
{"series": "Responses to fields and strains: ZrO2 with n La on cation sites and n F on anion sites, in a cell of 32 formula units, stress-free", "what_changes": "the number n", "about": "These values are gathered from the members' own records, and the series may have further members that aren't given here. A pair of members is compared in the methods that have both. The methods disagree on it if two put it in opposite orders, each by more than any stated margin, and it's otherwise too close to tell if one is within that margin. Signs are counted likewise. A percentage is null where the mean size is within the margin. Agreement between methods doesn't show that they're right.", "quantities": [{"quantity": "the polar phase's mean static permittivity", "methods_and_checks": ["DFT, for one domain at 0 K, from structures that the learned potential PET-MAD proposed. Each functional has its own relaxations. Against measurements, the static permittivity of stress-free cells in r²SCAN+rVV10 had errors of −31 to +145% (8 values) in HfO2 and its alloys and −11 to +27% (6 values) in ZrO2 and its alloys."], "members": [{"member": "n = 0 (Zr32O64)", "r²SCAN+rVV10": 25.0, "r²SCAN": 25.8, "PBEsol": 26.4, "LDA": 24.5, "HSE06": 24.8}, {"member": "n = 1 (Zr31LaO63F)", "r²SCAN+rVV10": 25.4, "r²SCAN": 26.3, "PBEsol": 26.8, "LDA": 24.9, "HSE06": 25.2}, {"member": "n = 2 (Zr30La2O62F2)", "r²SCAN+rVV10": 25.8, "r²SCAN": 26.7, "PBEsol": 27.2, "LDA": 25.4, "HSE06": 25.8}, {"member": "n = 4 (Zr28La4O60F4)", "r²SCAN+rVV10": 25.4, "r²SCAN": 26.4, "PBEsol": 27.0, "LDA": 25.1, "HSE06": 25.7}], "agreement": {"margin": 0.3, "all methods": {"on_each_member's_sign": {"agree": 4, "disagree": 0}, "on_each_pair's_order": {"agree": 4, "disagree": 0, "too_close_to_tell": 2}}, "r²SCAN against r²SCAN+rVV10": {"on_each_member's_sign": {"agree": 4, "disagree": 0}, "on_each_pair's_order": {"agree": 4, "disagree": 0, "too_close_to_tell": 2}, "mean_difference": 0.9, "mean_absolute_difference_as_percent_of_the_mean_size": 3.5, "mean_absolute_difference_in_changes_between_members_as_percent_of_their_mean_size": 25.0}, "PBEsol against r²SCAN+rVV10": {"on_each_member's_sign": {"agree": 4, "disagree": 0}, "on_each_pair's_order": {"agree": 4, "disagree": 0, "too_close_to_tell": 2}, "mean_difference": 1.45, "mean_absolute_difference_as_percent_of_the_mean_size": 5.7, "mean_absolute_difference_in_changes_between_members_as_percent_of_their_mean_size": 25.0}, "LDA against r²SCAN+rVV10": {"on_each_member's_sign": {"agree": 4, "disagree": 0}, "on_each_pair's_order": {"agree": 4, "disagree": 0, "too_close_to_tell": 2}, "mean_difference": -0.425, "mean_absolute_difference_as_percent_of_the_mean_size": 1.7, "mean_absolute_difference_in_changes_between_members_as_percent_of_their_mean_size": 29.2}, "HSE06 against r²SCAN+rVV10": {"on_each_member's_sign": {"agree": 4, "disagree": 0}, "on_each_pair's_order": {"agree": 4, "disagree": 0, "too_close_to_tell": 2}, "mean_difference": -0.025, "mean_absolute_difference_as_percent_of_the_mean_size": 0.7, "mean_absolute_difference_in_changes_between_members_as_percent_of_their_mean_size": 70.8}}}, {"quantity": "the polar phase's e33, in C/m²", "methods_and_checks": ["DFT, for one domain at 0 K, from structures that the learned potential PET-MAD proposed. Each functional has its own relaxations. Signs are for an axis along the polarisation, as counted from the fluorite structure. This quantity wasn't checked against measurements in HfO2 or ZrO2."], "members": [{"member": "n = 0 (Zr32O64)", "r²SCAN+rVV10": -1.66, "r²SCAN": -1.48, "PBEsol": -1.56, "LDA": -1.78, "HSE06": -1.41}, {"member": "n = 1 (Zr31LaO63F)", "r²SCAN+rVV10": -1.73, "r²SCAN": -1.54, "PBEsol": -1.6, "LDA": -1.82, "HSE06": -1.45}, {"member": "n = 2 (Zr30La2O62F2)", "r²SCAN+rVV10": -1.69, "r²SCAN": -1.51, "PBEsol": -1.55, "LDA": -1.77, "HSE06": -1.42}, {"member": "n = 4 (Zr28La4O60F4)", "r²SCAN+rVV10": -1.38, "r²SCAN": -1.28, "PBEsol": -1.29, "LDA": -1.43, "HSE06": -1.31}], "agreement": {"margin": 0.015, "all methods": {"on_each_member's_sign": {"agree": 4, "disagree": 0}, "on_each_pair's_order": {"agree": 5, "disagree": 0, "too_close_to_tell": 1}}, "r²SCAN against r²SCAN+rVV10": {"on_each_member's_sign": {"agree": 4, "disagree": 0}, "on_each_pair's_order": {"agree": 6, "disagree": 0}, "mean_difference": 0.162, "mean_absolute_difference_as_percent_of_the_mean_size": 10.1, "mean_absolute_difference_in_changes_between_members_as_percent_of_their_mean_size": 25.0}, "PBEsol against r²SCAN+rVV10": {"on_each_member's_sign": {"agree": 4, "disagree": 0}, "on_each_pair's_order": {"agree": 5, "disagree": 0, "too_close_to_tell": 1}, "mean_difference": 0.115, "mean_absolute_difference_as_percent_of_the_mean_size": 7.1, "mean_absolute_difference_in_changes_between_members_as_percent_of_their_mean_size": 16.7}, "LDA against r²SCAN+rVV10": {"on_each_member's_sign": {"agree": 4, "disagree": 0}, "on_each_pair's_order": {"agree": 5, "disagree": 0, "too_close_to_tell": 1}, "mean_difference": -0.085, "mean_absolute_difference_as_percent_of_the_mean_size": 5.3, "mean_absolute_difference_in_changes_between_members_as_percent_of_their_mean_size": 20.4}, "HSE06 against r²SCAN+rVV10": {"on_each_member's_sign": {"agree": 4, "disagree": 0}, "on_each_pair's_order": {"agree": 5, "disagree": 0, "too_close_to_tell": 1}, "mean_difference": 0.217, "mean_absolute_difference_as_percent_of_the_mean_size": 13.5, "mean_absolute_difference_in_changes_between_members_as_percent_of_their_mean_size": 60.2}}}, {"quantity": "the polar phase's d33 with its plane clamped, in pm/V", "methods_and_checks": ["DFT, for one domain at 0 K, from structures that the learned potential PET-MAD proposed. Each functional has its own relaxations. Signs are for an axis along the polarisation, as counted from the fluorite structure. This quantity wasn't checked against measurements in HfO2 or ZrO2."], "members": [{"member": "n = 0 (Zr32O64)", "r²SCAN+rVV10": -4.43, "r²SCAN": -3.9, "PBEsol": -4.29, "LDA": -4.76, "HSE06": -3.56}, {"member": "n = 1 (Zr31LaO63F)", "r²SCAN+rVV10": -4.81, "r²SCAN": -4.21, "PBEsol": -4.54, "LDA": -5.04, "HSE06": -3.79}, {"member": "n = 2 (Zr30La2O62F2)", "r²SCAN+rVV10": -4.8, "r²SCAN": -4.21, "PBEsol": -4.5, "LDA": -4.97, "HSE06": -3.81}, {"member": "n = 4 (Zr28La4O60F4)", "r²SCAN+rVV10": -3.96, "r²SCAN": -3.68, "PBEsol": -3.79, "LDA": -3.99, "HSE06": -3.69}], "agreement": {"margin": 0.05, "all methods": {"on_each_member's_sign": {"agree": 4, "disagree": 0}, "on_each_pair's_order": {"agree": 4, "disagree": 1, "too_close_to_tell": 1}}, "r²SCAN against r²SCAN+rVV10": {"on_each_member's_sign": {"agree": 4, "disagree": 0}, "on_each_pair's_order": {"agree": 5, "disagree": 0, "too_close_to_tell": 1}, "mean_difference": 0.5, "mean_absolute_difference_as_percent_of_the_mean_size": 11.1, "mean_absolute_difference_in_changes_between_members_as_percent_of_their_mean_size": 34.9}, "PBEsol against r²SCAN+rVV10": {"on_each_member's_sign": {"agree": 4, "disagree": 0}, "on_each_pair's_order": {"agree": 5, "disagree": 0, "too_close_to_tell": 1}, "mean_difference": 0.22, "mean_absolute_difference_as_percent_of_the_mean_size": 4.9, "mean_absolute_difference_in_changes_between_members_as_percent_of_their_mean_size": 19.9}, "LDA against r²SCAN+rVV10": {"on_each_member's_sign": {"agree": 4, "disagree": 0}, "on_each_pair's_order": {"agree": 5, "disagree": 0, "too_close_to_tell": 1}, "mean_difference": -0.19, "mean_absolute_difference_as_percent_of_the_mean_size": 4.2, "mean_absolute_difference_in_changes_between_members_as_percent_of_their_mean_size": 32.9}, "HSE06 against r²SCAN+rVV10": {"on_each_member's_sign": {"agree": 4, "disagree": 0}, "on_each_pair's_order": {"agree": 4, "disagree": 1, "too_close_to_tell": 1}, "mean_difference": 0.787, "mean_absolute_difference_as_percent_of_the_mean_size": 17.5, "mean_absolute_difference_in_changes_between_members_as_percent_of_their_mean_size": 81.2}}}, {"quantity": "the tetragonal phase's mean static permittivity", "methods_and_checks": ["DFT, for one domain at 0 K, from structures that the learned potential PET-MAD proposed. Each functional has its own relaxations. Against measurements, the static permittivity of stress-free cells in r²SCAN+rVV10 had errors of −31 to +145% (8 values) in HfO2 and its alloys and −11 to +27% (6 values) in ZrO2 and its alloys."], "members": [{"member": "n = 0 (Zr32O64)", "r²SCAN+rVV10": 48.7, "r²SCAN": 56.8, "PBEsol": 51.5, "LDA": 40.2, "HSE06": 52.3}, {"member": "n = 1 (Zr31LaO63F)", "r²SCAN+rVV10": 50.3, "r²SCAN": 58.8, "PBEsol": 53.5, "LDA": 41.0, "HSE06": 55.4}, {"member": "n = 2 (Zr30La2O62F2)", "r²SCAN+rVV10": 47.7, "r²SCAN": 56.9, "PBEsol": 50.7, "LDA": 38.5, "HSE06": 54.1}, {"member": "n = 4 (Zr28La4O60F4)", "note": "In every method the tetragonal cell has distorted with the cell's own period, and only 61% of the Hf and Zr that could have eight bonds keep them. That can halve its permittivity.", "r²SCAN+rVV10": 35.7, "r²SCAN": 38.9, "PBEsol": 37.9, "LDA": 32.8, "HSE06": 38.2}], "agreement": {"margin": 0.4, "all methods": {"on_each_member's_sign": {"agree": 4, "disagree": 0}, "on_each_pair's_order": {"agree": 5, "disagree": 1}}, "r²SCAN against r²SCAN+rVV10": {"on_each_member's_sign": {"agree": 4, "disagree": 0}, "on_each_pair's_order": {"agree": 5, "disagree": 0, "too_close_to_tell": 1}, "mean_difference": 7.25, "mean_absolute_difference_as_percent_of_the_mean_size": 15.9, "mean_absolute_difference_in_changes_between_members_as_percent_of_their_mean_size": 41.1}, "PBEsol against r²SCAN+rVV10": {"on_each_member's_sign": {"agree": 4, "disagree": 0}, "on_each_pair's_order": {"agree": 6, "disagree": 0}, "mean_difference": 2.8, "mean_absolute_difference_as_percent_of_the_mean_size": 6.1, "mean_absolute_difference_in_changes_between_members_as_percent_of_their_mean_size": 7.1}, "LDA against r²SCAN+rVV10": {"on_each_member's_sign": {"agree": 4, "disagree": 0}, "on_each_pair's_order": {"agree": 6, "disagree": 0}, "mean_difference": -7.48, "mean_absolute_difference_as_percent_of_the_mean_size": 16.4, "mean_absolute_difference_in_changes_between_members_as_percent_of_their_mean_size": 44.4}, "HSE06 against r²SCAN+rVV10": {"on_each_member's_sign": {"agree": 4, "disagree": 0}, "on_each_pair's_order": {"agree": 5, "disagree": 1}, "mean_difference": 4.4, "mean_absolute_difference_as_percent_of_the_mean_size": 9.6, "mean_absolute_difference_in_changes_between_members_as_percent_of_their_mean_size": 29.5}}}, {"quantity": "the monoclinic phase's mean static permittivity", "methods_and_checks": ["DFT, for one domain at 0 K, from structures that the learned potential PET-MAD proposed. Each functional has its own relaxations. Against measurements, the static permittivity of stress-free cells in r²SCAN+rVV10 had errors of −31 to +145% (8 values) in HfO2 and its alloys and −11 to +27% (6 values) in ZrO2 and its alloys."], "members": [{"member": "n = 0 (Zr32O64)", "r²SCAN+rVV10": 19.8, "r²SCAN": 20.1, "PBEsol": 20.6, "LDA": 19.5, "HSE06": 19.2}, {"member": "n = 1 (Zr31LaO63F)", "r²SCAN+rVV10": 20.0, "r²SCAN": 20.4, "PBEsol": 20.9, "LDA": 19.7, "HSE06": 19.6}, {"member": "n = 2 (Zr30La2O62F2)", "r²SCAN+rVV10": 20.2, "r²SCAN": 20.7, "PBEsol": 21.0, "LDA": 19.8, "HSE06": 19.9}, {"member": "n = 4 (Zr28La4O60F4)", "r²SCAN+rVV10": 20.8, "r²SCAN": 21.2, "PBEsol": 21.5, "LDA": 20.2, "HSE06": 20.5}], "agreement": {"margin": 0.2, "all methods": {"on_each_member's_sign": {"agree": 4, "disagree": 0}, "on_each_pair's_order": {"agree": 4, "disagree": 0, "too_close_to_tell": 2}}, "r²SCAN against r²SCAN+rVV10": {"on_each_member's_sign": {"agree": 4, "disagree": 0}, "on_each_pair's_order": {"agree": 4, "disagree": 0, "too_close_to_tell": 2}, "mean_difference": 0.4, "mean_absolute_difference_as_percent_of_the_mean_size": 2.0, "mean_absolute_difference_in_changes_between_members_as_percent_of_their_mean_size": 18.7}, "PBEsol against r²SCAN+rVV10": {"on_each_member's_sign": {"agree": 4, "disagree": 0}, "on_each_pair's_order": {"agree": 4, "disagree": 0, "too_close_to_tell": 2}, "mean_difference": 0.8, "mean_absolute_difference_as_percent_of_the_mean_size": 4.0, "mean_absolute_difference_in_changes_between_members_as_percent_of_their_mean_size": 18.7}, "LDA against r²SCAN+rVV10": {"on_each_member's_sign": {"agree": 4, "disagree": 0}, "on_each_pair's_order": {"agree": 4, "disagree": 0, "too_close_to_tell": 2}, "mean_difference": -0.4, "mean_absolute_difference_as_percent_of_the_mean_size": 2.0, "mean_absolute_difference_in_changes_between_members_as_percent_of_their_mean_size": 31.3}, "HSE06 against r²SCAN+rVV10": {"on_each_member's_sign": {"agree": 4, "disagree": 0}, "on_each_pair's_order": {"agree": 4, "disagree": 0, "too_close_to_tell": 2}, "mean_difference": -0.4, "mean_absolute_difference_as_percent_of_the_mean_size": 2.0, "mean_absolute_difference_in_changes_between_members_as_percent_of_their_mean_size": 31.3}}}]}